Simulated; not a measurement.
{"fragment": "MoO2Br2", "formula": "MoO2Br2", "covered_by": "Br*, 8 in the cell, or 6.5 a nm²", "face": "tetragonal MoSi₂(112)", "about": "Part of a network of reactions for the thermal atomic layer deposition of MoSi2 on itself. The slab was cut from the crystal at rev-vdW-DF2's lattice (a = 3.215, c = 7.867 Å), and is 8.3 Å thick, with its lowest 57% of atoms held and Si outermost. In rev-vdW-DF2 it had the lowest surface energy of 19 endings of 9 low-index faces that aren't polar, each in its smallest cell, at chemical potentials midway between those of the film's equilibria with its two neighbouring solids. In rev-vdW-DF2's tests of this slab with Cl, CO and an adatom, a finer k-mesh than the energies' moved an energy of adsorption by up to 0.02 eV (1.8%), a wider cell (where the site was the same) by 0.03 eV (2.3%), and more held layers by 0.09 eV (7.4%), where the percentages are of those energies' mean size. Its outer atoms shift off their symmetric places, in patterns that lie within 0.02 eV a cell of one another. The film is taken to be this form of the crystal, though it may grow in another, or be amorphous.", "method": "Plane-wave PAW DFT in our DFT code. rev-vdW-DF2 made the structures and vibrations, from starts that learned potentials proposed, and r²SCAN+rVV10, optB88-vdW and RPBE are single points on those structures. optB88-vdW is close kin to rev-vdW-DF2, so their agreement shows little. RPBE has no dispersion, so it binds large fragments too weakly, to the slab and to each other. A star marks what is adsorbed. Energies are electronic, with no zero-point energy unless they say so. PET-MAD ran with D3 dispersion. The slab is Mo24Si60, with its lowest 48 atoms held, in a cell of 1.24 nm² by 27.5 Å, with a dipole correction. Its k-mesh is 2×2 shifted for structures and 3×3 for energies, which are extrapolated from a Gaussian smearing of 0.2 eV. Each energy had a search for lower electronic states. rev-vdW-DF2's also tested for a magnet, and the other methods have spin only where it found one. In a bond or a structure the slab's atoms are marked (s) and the layer's (l), and z is from the slab's highest atom under the layer alone. Atoms count as bonded within 1.22 times the sum of their covalent radii plus 0.1 Å, and hollows of different stacking aren't told apart. Wavenumbers are with the slab held still, so by the reduced mass the stretch of a bond to one of its atoms is too low, by up to about half where that atom is much the lighter. The layer is held still too, so the stretch of a heavy atom's bond to one of its light atoms can be several times too low. The layer's copies are spectators, and whatever the equation names is added to them. Every structure has that same count, which stay whole on the slab but are arranged anew, and its energy is taken against the layer alone, as its own search arranged it, which needn't be the lowest way. What is added can squeeze the spectators into the rest of a small cell, which can cost more than on a wide face at this coverage. Only a metal atom that is added, bare or in a complex, may bond to spectators, and not if one of its ligands is their like. Any other bond to one counts as another species, and so as another step. Whether such a layer would form, or last at a process's temperature, isn't tested here.", "the_layer_alone_in_rev-vdW-DF2": {"copies_by_their_bonds": {"Br to 1 Si": 6, "Br to 1 Mo and 1 Si": 2}, "it_rebuilds_the_face": "It moves atoms of the slab by up to about 0.9 Å."}, "known_errors": ["Against 9 binding energies of H, O and small molecules on Ru, Rh and Ir, derived from measurements, the mean absolute error was 0.33 eV (29% of the mean size) in rev-vdW-DF2, 0.49 (43%) in r²SCAN+rVV10, 0.33 (29%) in optB88-vdW and 0.29 (25%) in RPBE. In rev-vdW-DF2, all of them were too strong. RPBE's error is mostly that of NH₃ and two alkanes, which it binds too weakly or not at all. In rev-vdW-DF2, 7 differences between them of over 0.2 eV (0.61 on average) were 25% off, and 100% had the right sign. So rev-vdW-DF2 missed our pass mark (0.2 eV and 25%, with differences under 50% off and 85% right in sign). Trends between faces are barely tested. No measured case had a halogen, a precursor or a large ligand, or was on Mo or a compound.", "In all 26 whole reactions that were checked against tabulated enthalpies (of metal halides, carbonyls and RuO₄), all four methods put the way from the gaseous precursor to the film too far uphill, by a mean 1.6 to 1.9 eV a molecule (47% to 57% of the mean size). Their spread doesn't show this error, and how it's shared among the steps is unknown.", "That check is of clean faces. Among spectators only two values were checked, water's binding among O on Ru and CO's barrier to burning among O on Rh (with 0.44 of a layer, against the measured 0.5), and the mean absolute error was 0.18 eV (20% of the mean size) in rev-vdW-DF2, 0.33 (37%) in r²SCAN+rVV10, 0.18 (21%) in optB88-vdW and 0.27 (30%) in RPBE. These are too few for a pass.", "A lower arrangement may exist. A fragment that is no step's reactant has seldom had such a start.", "Of 161 random states and tops on covered faces, a search twice as long from another seed found one lower by over 0.1 eV for 29 (18%), by 1.12 eV at most, and only a higher one for 25. It found one for 1 of the 2 that had none.", "In 14 random cases with no spin in the narrower cells, VASP's r²SCAN+rVV10 gave the saddles' heights over their two ends within 0.008 eV of this program's on average (1.0% of their mean size), and 0.04 eV at worst."], "search": "The learned potential PET-MAD relaxed 112 starts, and then 64 changes to the lowest. The starts brought the free molecule down onto the layer or into a hole in it, or took its poses from the clean face, so a lower form may lie behind a barrier. Some were set aside, as it bonded to a spectator (15 starts); it broke up (10 starts); one of the slab's atoms left its site (7 starts). Another learned potential relaxed the lowest again. DFT relaxed 4 of the proposed structures.", "reaction": "MoO2Br2(g) → MoO2Br2*", "its_energy_eV": {"covered": {"rev-vdW-DF2": -1.93, "r²SCAN+rVV10": -2.35, "optB88-vdW": -2.06, "RPBE": 0.84, "range": "3.19 eV, 178% of their mean size (0.42 eV without RPBE)", "signs": "differ, but only by RPBE's"}, "clean": {"rev-vdW-DF2": -3.04, "r²SCAN+rVV10": -3.33, "optB88-vdW": -3.1, "RPBE": -1.43}}, "rise_from_the_clean_face_eV": {"rev-vdW-DF2": 1.11, "r²SCAN+rVV10": 0.98, "optB88-vdW": 1.04, "RPBE": 2.27, "range": "1.29 eV, 96% of their mean size (0.13 eV without RPBE)", "signs": "agree"}, "entrance": {"about": "A rough estimate of what it costs to get through the layer. PET-MAD pressed the molecule through the layer onto the slab and lifted it off in several ways, and DFT relaxed only the highest point of the lowest one or two, with the height of its centre held and springs that keep its bonds from stretching far, which can raise it. A point whose layer then moved by over 0.8 Å is passed over, so the easiest way in may be lower. It lay 3.5 Å from the slab. That is no saddle, it includes any rearranging of the layer, and the factor has no entropy. The layer moved by up to 0.3 Å in that relaxation, so a point further in may lie higher.", "above_the_free_molecule_eV": {"rev-vdW-DF2": 0.29, "r²SCAN+rVV10": 0.23, "optB88-vdW": 0.15, "RPBE": 1.14, "range": "0.99 eV, 219% of their mean size (0.14 eV without RPBE)", "signs": "agree"}, "°C": [200, 300, 400], "log10_Boltzmann_factor": {"rev-vdW-DF2": [-3.0, -2.5, -2.1], "r²SCAN+rVV10": [-2.4, -2.0, -1.7], "optB88-vdW": [-1.6, -1.3, -1.1], "RPBE": [-12.2, -10.0, -8.5], "range": [10.6, 8.7, 7.4], "range_without_RPBE": [1.4, 1.2, 1.0]}}, "in_rev-vdW-DF2": {"bonded": "Mo to 2 Mo and 4 Si; Br to 1 Si; O to 1 Mo and 1 Si (×2)", "bonded_on_the_clean_face": "Mo to 1 Mo and 3 Si; Br to 1 Si; O to 1 Si (×2)", "bonds_to_the_slab_Å": {"Mo1–Si(s)": [2.48, 2.52, 2.67, 3.0], "Mo1–Mo(s)": [2.95, 3.06], "Br3–Si(s)": [2.45], "O4–Si(s)": [1.7], "O4–Mo(s)": [2.15], "O5–Si(s)": [1.69], "O5–Mo(s)": [2.16]}, "own_bonds_Å": {"Mo1–Br2": 2.49, "Mo1–Br3": 2.77, "Mo1–O4": 2.02, "Mo1–O5": 2.04}, "bader_charge_e": -2.46, "bader_charges_e": {"Mo1": 1.14, "Br2": -0.4, "Br3": -0.51, "O4": -1.34, "O5": -1.36}, "work_function_eV": {"the_layer_alone": 5.46, "with_it": 5.33}, "to_the_nearest_spectators_Å": ["Br2–Br(l) 3.35", "Br3–Br(l) 3.41", "Br3–Br(l) 3.48"], "structure_Å": "Mo1 0.00 0.00 0.45; Br2 1.27 0.75 2.46; Br3 -1.76 -1.07 2.31; O4 -1.57 1.26 0.44; O5 1.16 -1.68 0.36; Si(s) -0.21 -0.09 -2.05; Mo(s) 2.18 -0.83 -1.34; Mo(s) -0.94 2.29 -1.33; Si(s) -1.70 -1.68 -0.74; Si(s) 1.59 1.58 -0.60; Si(s) -2.97 0.33 0.71; Si(s) 0.40 -3.19 0.45; Br(l) 0.14 3.89 2.18; Br(l) -4.05 1.46 2.36; Br(l) 0.59 -3.63 2.63"}, "doubts": ["Some of these results are doubtful; see the notes after them."], "notes_on_the_results": {"doubts": ["MoO2Br2*, with the layer, moves an atom of the slab by about 1.22 Å, so it doesn't simply lie on the face as that was cut.", "On PET-MAD 15 of 112 starts of MoO2Br2* broke up, so it may split where it reaches the slab, as most of those starts put it in a ready hole in the layer. Its state is only the lowest that stayed whole.", "In rev-vdW-DF2 3 of 5 starts of MoO2Br2* on the clean face didn't stay as they were. The lowest of those became MoO2* + 2 Br*, 1.08 eV below the given state, which may be short-lived."]}, "run_times": ["a search for a fragment's layers with the learned potential PET-MAD (102 atoms): 2,178 s on 16 vCPUs (AMD EPYC).", "anneals by molecular dynamics, and relaxations with a learned potential, and not DFT (92 atoms): 84 s on one shared H100.", "relaxations with a learned potential, and not DFT, 2 runs (92 to 97 atoms): 2 s each on one shared H100.", "rev-vdW-DF2 relaxation of a slab in our DFT code, 9 runs (92 to 97 atoms): 58 to 320 s each on 16 vCPUs (AMD EPYC, Intel Xeon).", "rev-vdW-DF2 single point on a slab in our DFT code, with a search for lower electronic states, 5 runs (92 to 97 atoms): 41 to 244 s each on 16 vCPUs (AMD EPYC, Intel Xeon).", "a search for a fragment's poses with the learned potential PET-MAD (89 atoms): 1,101 s on 16 vCPUs (AMD EPYC).", "a search for a fragment's poses among spectators with the learned potential PET-MAD (97 atoms): 2,982 s on 16 vCPUs (Intel Xeon).", "r²SCAN+rVV10 single point on a slab in our DFT code, with a search for lower electronic states, 3 runs (92 to 97 atoms): 129 to 384 s each on 16 vCPUs (AMD EPYC, Intel Xeon).", "optB88-vdW single point on a slab in our DFT code, with a search for lower electronic states, 3 runs (92 to 97 atoms): 49 to 150 s each on 16 vCPUs (AMD EPYC, Intel Xeon).", "RPBE single point on a slab in our DFT code, with a search for lower electronic states, 3 runs (92 to 97 atoms): 33 to 81 s each on 16 vCPUs (AMD EPYC, Intel Xeon).", "rev-vdW-DF2 force constants of an adsorbate by finite differences in our DFT code (97 atoms): 925 s on 16 vCPUs (Intel Xeon).", "rev-vdW-DF2 relaxation with a molecule's height held in our DFT code, with the learned potential PET-MAD choosing the steps (97 atoms): 142 s on 16 vCPUs (AMD EPYC)."]}